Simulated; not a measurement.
{"formula": "LiCe2GaS5", "space_group": "Cmc2_1", "property": "effective masses", "method": {"name": "r²SCAN without spin–orbit coupling or phonons, as the bare bands' conductivity masses, averaged over each edge's carriers at 300 K", "program": "The DFT code and BoltzTraP2 26.3.1", "known_error": "We have no test on magnets or on bands as narrow as its holes', whose masses depend strongly on the functional, and whose real carriers often hop as small polarons."}, "notes": ["A carrier's mass is the harmonic mean over directions.", "The distance to the next band is the least at one k-point, among the states within 0.1 eV of the edge.", "The masses are averaged over magnetic domains.", "A density-of-states mass is that of one band with both spins which would hold as many carriers.", "The moments are held in their order, which a real crystal may have lost at 300 K. Another order, even of nearly the same energy, can halve or double a heavy mass.", "Values are capped at 50 mₑ. A heavier mass is only rough, and the interpolation's noise can make it far too light.", "Coordinates of k are in the reciprocal axes of the conventional cell.", "The remaining notes are on the crystal's structure and ground state.", "r²SCAN leaves the 4f electron of trivalent Ce at the Fermi level, which can make an insulator a metal. A partly filled 4f shell has several states in r²SCAN, and a calculation can end in one that is up to 0.1 eV per atom above the lowest.", "Beside the open 4f shell of trivalent Ce, Eu or Yb, the gap in r²SCAN usually opens at the 4f levels, and was 4 to 8 times too narrow in our tests on five oxides.", "r²SCAN can choose the wrong magnetic order, or give one to a crystal that really has none."], "caution": "Some of these results are doubtful; see the notes after them.", "structure": {"cell": {"a": 3.887, "b": 17.012, "c": 11.473}, "sites": [["Li", "4a", 0, 0.214, 0], ["Ce", "4a", 0, 0.1228, 0.3353], ["Ce", "4a", 0, 0.1346, 0.713], ["Ga", "4a", 0, 0.4349, 0.5677], ["S", "4a", 0, 0.0437, 0.962], ["S", "4a", 0, 0.2923, 0.351], ["S", "4a", 0, 0.316, 0.6597], ["S", "4a", 0, 0.3568, 0.0175], ["S", "4a", 0, 0.4986, 0.2394]], "relaxed_in": "r²SCAN", "starting_structure": "a calculated one from the Alexandria database"}, "values": {"electron_mass_mₑ": 0.96, "electron_masses_by_direction_mₑ": {"along a": 0.47, "along c": 1.6, "along b": 2.7}, "electron_density_of_states_mass_mₑ": 0.8, "effective_density_of_conduction_states_at_300_K_per_cm3": 1.8e+19, "conduction_bottom_at": "zone-boundary point k = (0, 1, 0)", "distance_to_the_next_conduction_band_of_its_spin_eV": 0.2, "distance_to_the_conduction_bottom_of_the_other_spin_eV": 0.18, "hole_mass_mₑ": 41, "hole_masses_by_direction_mₑ": {"along a": 18, "along c": "over 50", "along b": "over 50"}, "hole_density_of_states_mass_mₑ": 13, "effective_density_of_valence_states_at_300_K_per_cm3": 1.1e+21, "valence_top_at": "near k = (0.07, 0.52, 0.01)", "distance_to_the_next_valence_band_of_its_spin_eV": 0.0, "distance_to_the_valence_top_of_the_other_spin_eV": 1.16}, "ground_state": {"method": "r²SCAN", "program": "dft", "energy_above_hull_meV_per_atom": 32, "magnetic_order": "ferromagnetic", "kind_of_order_is_decided_in_this_method": false}, "notes_on_the_results": {"notes": ["Holes, whose edge lies at a point near k = (0.07, 0.52, 0.01): 18.0 mₑ along a, 100 along c and 130 along b, with a harmonic mean of 41.0. Their density-of-states mass, that of one band with both spins which would hold as many carriers as all their valleys do, is 12.7 mₑ. At the edge's own wavevector, the next band of its spin lies 0.04 eV lower. Among the states within 0.1 eV of the edge, that vertical distance falls to zero. The other spin's edge lies about 1.16 eV lower.", "HSE06 puts the valence top at Γ, so the holes' masses may differ from these.", "The gap of these bands, 0.41 eV, is well under HSE06's, 2.04, so their edges may be other states than the real ones, or have other shapes.", "The conduction band may be cerium's 4f, which r²SCAN misplaces.", "The remaining notes are on the crystal's structure and ground state.", "The magnetic order is undecided, since the lowest states are too close to rank with confidence."]}, "run_times": {"this_property": ["r²SCAN single point with band energies, 7 runs (18 atoms, 120 k-points, spin-polarised): from 5.7 min (bands at 320 k-points) to 14 min (bands at 52 k-points) on 16 vCPUs, summing to 69 min.", "BoltzTraP2, band interpolation and Boltzmann transport (18 atoms, 10 bands, 365 irreducible k-points): 28 s on 4 vCPUs (AMD EPYC).", "Together these used 18 vCPU-hours."]}}